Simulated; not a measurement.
{"formula": "C14H19BF2O3", "space_group": "P-1", "property": "refractive index and optical absorption", "method": {"name": "r²SCAN+rVV10 by independent particles, moved to HSE06's gap, without excitons, local fields, phonons or spin–orbit coupling", "program": "dft", "known_error": "In our tests on three crystals of molecules or rare-gas atoms the refractive index was 6 to 9% too high, partly because their relaxed cells are denser than the measured ones."}, "notes": ["Local fields, which are strong in a molecule or a molecular ion, would lower the index most along its bonds, and can halve the birefringence, though they hardly changed a carbonate's.", "The onsets rest on HSE06's gap, which is too narrow in such crystals, and leave out excitons, which lower a real edge and so take back much of that error, or reverse it. In our two tests, that gap lay 0.3 and 0.4 eV above the measured edge of absorption.", "Coordinates of k are in the reciprocal axes of the conventional cell.", "The remaining notes are on the crystal's structure and ground state.", "In a crystal of molecules, the gap in r²SCAN+rVV10 was typically 35 to 45% narrower than by G₀W₀ in our tests."], "caution": "Some of these results are doubtful; see the notes after them.", "structure": {"cell": {"a": 7.007, "b": 7.671, "c": 11.767, "alpha": 90.1, "beta": 84.04, "gamma": 84.01}, "sites": [["C", "2i", 0.0233, 0.3632, 0.2203], ["C", "2i", 0.0264, 0.7575, 0.5797], ["C", "2i", 0.0439, 0.5948, 0.6555], ["C", "2i", 0.0565, 0.7575, 0.8425], ["C", "2i", 0.1504, 0.4671, 0.1576], ["C", "2i", 0.1876, 0.9692, 0.699], ["C", "2i", 0.1895, 0.875, 0.5843], ["C", "2i", 0.23, 0.8449, 0.798], ["C", "2i", 0.2491, 0.4991, 0.6386], ["C", "2i", 0.3198, 0.7209, 0.1387], ["C", "2i", 0.3815, 0.8494, 0.2201], ["C", "2i", 0.3842, 0.7653, 0.5567], ["C", "2i", 0.4046, 0.7082, 0.7643], ["C", "2i", 0.4062, 0.6223, 0.6463], ["H", "2i", 0.0544, 0.4943, 0.3723], ["H", "2i", 0.0275, 0.7137, 0.4908], ["H", "2i", 0.1141, 0.1677, 0.3968], ["H", "2i", 0.0515, 0.0512, 0.7213], ["H", "2i", 0.173, 0.9754, 0.5191], ["H", "2i", 0.2575, 0.9281, 0.265], ["H", "2i", 0.2611, 0.3944, 0.7011], ["H", "2i", 0.2308, 0.7838, 0.0766], ["H", "2i", 0.2709, 0.4374, 0.5534], ["H", "2i", 0.2629, 0.9233, 0.8697], ["H", "2i", 0.2997, 0.0586, 0.6908], ["H", "2i", 0.4124, 0.6087, 0.8308], ["H", "2i", 0.3923, 0.7058, 0.4715], ["H", "2i", 0.4657, 0.7817, 0.2827], ["H", "2i", 0.4703, 0.9365, 0.1709], ["H", "2i", 0.4423, 0.6413, 0.0936], ["H", "2i", 0.4531, 0.455, 0.372], ["H", "2i", 0.4654, 0.2239, 0.2357], ["H", "2i", 0.5018, 0.8495, 0.5558], ["B", "2i", 0.1898, 0.2622, 0.0005], ["O", "2i", -0.0073, 0.7977, 0.9487], ["O", "2i", 0.2019, 0.6047, 0.2073], ["O", "2i", 0.2131, 0.4375, 0.0516], ["F", "2i", 0.1826, 0.283, 0.885], ["F", "2i", 0.3432, 0.145, 0.0246]], "relaxed_in": "r²SCAN+rVV10", "starting_structure": "a measured one from the Crystallography Open Database"}, "values": {"refractive_index_at_long_wavelengths": 1.64, "electronic_permittivity": 2.7, "refractive_index_at_589_nm": 1.67, "refractive_index_at_589_nm_by_polarisation": {"at 47° from a": 1.58, "at 27° from c": 1.66, "at 36° from b": 1.76}, "birefringence_at_long_wavelengths": 0.149, "birefringence_at_589_nm": 0.179, "abbe_number": 36, "onset_of_direct_absorption_at_1_per_μm_eV": 4.48, "onset_above_band_gap_eV": 0.0, "onset_of_direct_absorption_at_10_per_μm_eV": 4.5, "direct_absorption_at_589_nm_per_μm": 0, "efficiency_of_an_ideal_solar_cell_0.5_μm_thick_by_direct_absorption_percent": 0.0}, "ground_state": {"method": "r²SCAN+rVV10", "program": "dft", "energy_above_hull_meV_per_atom": 107, "magnetic_order": "none"}, "notes_on_the_results": {"notes": ["Every transition is moved up by 0.88 eV, which makes the least direct gap 4.48 eV, as in HSE06. That is also its band gap, to within 0.02 eV.", "The transition across r²SCAN+rVV10's least direct gap, at a point near k = (0, 0.3, 0.2), is weak: its Kane energy 2|p|²/m is 0.05 eV, as a mean over polarisations. The first transition at that point whose mean Kane energy is 1 eV or more lies 0.06 eV higher. But absorption is strong just above that gap, so the transition across the least direct gap doesn't describe the edge.", "Some polarisation reaches 1 per μm at 4.48 eV, but from 4.98 to 5.67 eV none does, and only at 6.68 eV do they all. The first polarisation lies at 40° from b and the last at 42° from c, 86° apart. In between, the strongest absorption falls back to 0.00 per μm, at 4.99 eV.", "Up to 11 eV, the mean ε₂, smoothed by 0.1 eV, has peaks of 2.9 at 4.6 eV, 0.22 at 5.9 eV and 1.1 at 7.5 eV.", "A weaker band lies below the main absorption, and the onset at 1 per μm may be either's.", "The remaining notes are on the crystal's structure and ground state.", "Its volume ends 8% smaller than in the measured structure from which it began. The calculation leaves out thermal and zero-point expansion."]}, "run_times": {"this_property": ["HSE06 single point with band energies (78 atoms, 12 k-points, bands at 8 k-points): 31 s on 32 vCPUs (AMD EPYC).", "r²SCAN+rVV10 single point with independent-particle optics (78 atoms, 32 k-points, 277 bands, k·p interpolation between the k-points): 52 s on 16 vCPUs (AMD EPYC).", "r²SCAN+rVV10 single point with independent-particle optics (78 atoms, 32 k-points, 1 k-point for the optics, 110 empty bands): 33 s on 16 vCPUs (AMD EPYC).", "Together these used 39 vCPU-minutes."]}}